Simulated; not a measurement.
{"formula": "YCrTaO6", "space_group": "P-31c", "property": "refractive index and optical absorption", "method": {"name": "r²SCAN+U by independent particles, moved to HSE06's gap, without excitons, local fields, phonons or spin–orbit coupling", "program": "dft", "known_error": "We have no test on magnets, and in our tests on 54 other crystals with direct gaps over 1.2 eV, it missed the refractive index measured below the gap by 3% on average."}, "notes": ["HSE06 can hold up moments and open a false gap in a compound that is really a metal, as many with one d electron or a mixed valence are.", "The onsets share the error of HSE06's gap. In our tests on 44 magnetic insulators of 3d metals, HSE06 missed the measured gap, mostly an edge of absorption, by 0.7 eV on average, and was usually too wide.", "The remaining notes are on the crystal's structure and ground state.", "r²SCAN+U can choose the wrong magnetic order, or give one to a crystal that really has none."], "caution": "Some of these results are doubtful; see the notes after them.", "values": {"refractive_index_at_long_wavelengths": 2.15, "electronic_permittivity": 4.63, "refractive_index_at_589_nm": 2.28, "refractive_index_at_589_nm_by_polarisation": {"across c": 2.31, "along c": 2.2}, "birefringence_at_long_wavelengths": 0.112, "birefringence_at_589_nm": 0.111, "abbe_number": null, "onset_of_direct_absorption_at_1_per_μm_eV": 2.44, "onset_above_band_gap_eV": 0.21, "onset_of_direct_absorption_at_10_per_μm_eV": 2.72, "direct_absorption_at_589_nm_per_μm": 0, "efficiency_of_an_ideal_solar_cell_0.5_μm_thick_by_direct_absorption_percent": 11.8}, "structure": {"cell": {"a": 5.099, "c": 9.709}, "sites": [["Y", "2b", 0, 0, 0], ["Cr", "2c", "1/3", "2/3", 0.25], ["Ta", "2d", "2/3", "1/3", 0.25], ["O", "12i", 0.0097, 0.366, 0.1404]], "relaxed_in": "r²SCAN+U (U = 1 eV on Cr)", "starting_structure": "a calculated one from the Open Quantum Materials Database"}, "ground_state": {"method": "r²SCAN+U", "program": "dft", "energy_above_hull_meV_per_atom": 84, "magnetic_order": "ferromagnetic"}, "notes_on_the_results": {"notes": ["Every transition is moved up by 1.77 eV, which makes the least direct gap 2.40 eV, as in HSE06. The band gap in HSE06 is 2.23 eV, and without phonons nothing is absorbed between the two.", "The transition across r²SCAN+U's least direct gap, at Γ, is weak: its Kane energy 2|p|²/m is 0.06 eV, as a mean over polarisations (0.09 across c and 0.00 along c). That is summed over the 2 transitions within about 0.03 eV of the lowest. No transition at that point up to 3.0 eV higher has a mean Kane energy of 1 eV.", "Some polarisation reaches 1 per μm at 2.42 eV, and at 2.64 eV all of them do, a spread of 0.22 eV. By axis, it is first reached at 2.42 eV across c and 2.64 eV along c.", "Up to 9 eV, the mean ε₂, smoothed, has peaks of 2.2 at 2.8 eV, 1.7 at 3.9 eV, 1.7 at 5.5 eV and 6.4 at 8.1 eV.", "The mean index rises by 0.2112 from 656 to 486 nm, for an Abbe number of 6.1, which doesn't count, since the crystal absorbs at or near those wavelengths.", "Sunlight (AM1.5G) offers 10.1 mA/cm² above the band gap of 2.23 eV, of which a film 500 nm thick on a mirror, with no reflection at its front, absorbs 6.6 by direct transitions. With only the radiative loss of a perfect absorber with that gap, a film's efficiency would be 11.8%. That is as uncertain as the absorption near the edge.", "The shift exceeds the gap that it corrects, so the strength of the absorption near the edge is uncertain. Where that absorption is strong, the index is uncertain too, even at long wavelengths. In a magnet one shift for all transitions is crude, and those within an ion's own shell, which colour many such crystals, are missing.", "The remaining notes are on the crystal's structure and ground state.", "In our tests on oxides of tetravalent or pentavalent Cr, so narrow a gap in r²SCAN with a U was typically a quarter of HSE06's. So it may be several times too narrow, though the only one that we could set against measurement was too wide."]}, "run_times": {"this_property": ["HSE06 single point with band energies (18 atoms, 48 k-points, bands at 3 k-points, spin-polarised): 54 s on 16 vCPUs (AMD EPYC).", "r²SCAN+U single point with independent-particle optics, 2 runs (18 atoms, 256 k-points, spin-polarised): 30 s (1 k-point for the optics, 53 empty bands) and 6.3 min (80 empty bands) on 16 vCPUs (AMD EPYC).", "Together these used 2.1 vCPU-hours."]}}